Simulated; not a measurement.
{"formula": "Sc2AgAuSn2", "space_group": "Pm", "property": "relaxed structure and formation energy", "method": {"name": "r²SCAN", "program": "our DFT code", "known_error": "On alloys and other crystals with few anions or none in our tests, it missed measured formation enthalpies by 0.05 eV per atom and volumes by 1.5% on average. Its competing phases and elements may have used any of our builds. Put on one zero, their energies agreed within 0.13 meV per atom in nine of ten, but about one magnetic run in fifty ended in another state."}, "notes": ["A learned potential took the relaxation's first steps, and DFT finished it. No distortion of lower symmetry was looked for, except any that an order of spins or orbitals brings, so the crystal may be unstable against one.", "The values with spin–orbit coupling rest on a further run, with no atom moved. All the others leave it out. In our tests on six compounds, our DFT code and VASP differed by 0.01 eV per atom on average in the coupling's effect on the formation energy.", "The hull is built from a list of measured and predicted phases of these elements, in the same method. Most of those were relaxed by a learned potential and then loosely by DFT, which in a few left the potential's cell as it was.", "In our tests the cohesive energies of 22 transition metals missed by 0.4 eV per atom on average, and a compound carries its elements' errors in proportion.", "A label such as Sc1 counts that element's sites, in the structure's order.", "The formation energy is relative to hcp Sc (ferromagnetic in r²SCAN, unlike the real metal; the moments lower that metal by about 40 meV per Sc atom), fcc Ag, fcc Au and grey Sn.", "Our list of phases has no other structure of this formula, so none was compared.", "r²SCAN puts grey tin, the reference for Sn, about 0.1 eV per atom too far below white tin, the metal (against the real difference in Mehl et al., arXiv:2010.07168). So a metal's formation energy can be about 0.1 eV too high for each Sn atom, as our fit to measured intermetallics also finds, with a wide scatter. That changes its energy above the hull only where elemental Sn is a competing phase."], "caution": "Some of these results are doubtful; see the notes after them.", "structure": {"cell": {"a": 7.928, "b": 4.576, "c": 15.178, "beta": 100.01}, "sites": [["Sc", "1a", 0, 0, 0], ["Sc", "1a", 0.2482, 0, 0.7503], ["Sc", "1a", 0.4969, 0, 0.4993], ["Sc", "1a", 0.7494, 0, 0.2501], ["Sc", "1b", 0.0039, 0.5, 0.5021], ["Sc", "1b", 0.2517, 0.5, 0.2515], ["Sc", "1b", 0.5009, 0.5, -0.0001], ["Sc", "1b", 0.7535, 0.5, 0.7515], ["Ag", "1a", 0.0632, 0, 0.188], ["Ag", "1a", 0.5631, 0, 0.688], ["Ag", "1a", 0.8131, 0, 0.4385], ["Ag", "1b", 0.5626, 0.5, 0.1876], ["Au", "1a", 0.3128, 0, 0.9376], ["Au", "1b", 0.0636, 0.5, 0.6887], ["Au", "1b", 0.3125, 0.5, 0.4381], ["Au", "1b", 0.8134, 0.5, 0.938], ["Sn", "1a", 0.123, 0, 0.3748], ["Sn", "1a", 0.3755, 0, 0.126], ["Sn", "1a", 0.6251, 0, 0.8747], ["Sn", "1a", 0.8735, 0, 0.625], ["Sn", "1b", 0.1262, 0.5, 0.876], ["Sn", "1b", 0.378, 0.5, 0.6264], ["Sn", "1b", 0.6274, 0.5, 0.3754], ["Sn", "1b", 0.8761, 0.5, 0.1265]], "relaxed_in": "r²SCAN", "before_relaxation": {"source": "a calculated one from the Open Quantum Materials Database", "space_group": "Pm", "cell": {"a": 7.977, "b": 4.604, "c": 15.272, "beta": 100}, "sites": [["Sc", "1a", 0, 0, 0], ["Sc", "1a", 0.2482, 0, 0.7505], ["Sc", "1a", 0.4974, 0, 0.4996], ["Sc", "1a", 0.7498, 0, 0.2503], ["Sc", "1b", 0.0038, 0.5, 0.502], ["Sc", "1b", 0.2516, 0.5, 0.2517], ["Sc", "1b", 0.5007, 0.5, 0], ["Sc", "1b", 0.7533, 0.5, 0.7515], ["Ag", "1a", 0.0633, 0, 0.188], ["Ag", "1a", 0.5629, 0, 0.6882], ["Ag", "1a", 0.8132, 0, 0.4385], ["Ag", "1b", 0.5627, 0.5, 0.1878], ["Au", "1a", 0.3128, 0, 0.9379], ["Au", "1b", 0.0634, 0.5, 0.6885], ["Au", "1b", 0.3128, 0.5, 0.4383], ["Au", "1b", 0.8133, 0.5, 0.9382], ["Sn", "1a", 0.1233, 0, 0.375], ["Sn", "1a", 0.3756, 0, 0.1264], ["Sn", "1a", 0.625, 0, 0.8748], ["Sn", "1a", 0.8735, 0, 0.6251], ["Sn", "1b", 0.126, 0.5, 0.8759], ["Sn", "1b", 0.3778, 0.5, 0.6265], ["Sn", "1b", 0.6274, 0.5, 0.3755], ["Sn", "1b", 0.876, 0.5, 0.1266]]}}, "values": {"formation_energy_eV_per_atom": -0.663, "energy_above_hull_meV_per_atom": 13, "cohesive_energy_eV_per_atom": 4.14, "band_gap_eV": 0.0, "states_at_fermi_level_per_eV_per_atom": 0.05, "unenhanced_sommerfeld_coefficient_mJ_per_K2_per_mol_of_atoms": 0.13, "density_g_per_cm3": 7.74, "volume_Å3_per_atom": 22.6, "magnetic_order": "none", "formation_energy_with_spin_orbit_eV_per_atom": -0.679, "band_gap_with_spin_orbit_eV": 0.0, "states_at_fermi_level_with_spin_orbit_per_eV_per_atom": 0.07, "dimensions_of_bonding": 3, "is_polar": true, "nearest_neighbours_Å": {"Ag–Sn": 2.79, "Sc–Au": 2.79, "Au–Sn": 2.8, "Sc–Ag": 2.8}, "neighbours": {"Sc1, Sc2 and Sc7": "3 Au at 2.79 to 2.80 Å, 1 Ag at 2.81 to 2.82 Å and 6 Sn at 3.23 to 3.25 Å", "Sc3, Sc5 and Sc8": "2 Au at 2.79 Å, 2 Ag at 2.82 Å and 6 Sn at 3.22 to 3.26 Å", "Sc4": "4 Ag (2 at 2.80, 1 at 2.81 and 1 at 2.82 Å) and 6 Sn (1 at 3.22 and 5 at 3.23 Å)", "Sc6": "1 Au at 2.79 Å, 3 Ag (1 at 2.80 and 2 at 2.81 Å) and 6 Sn (3 at 3.23 and 3 at 3.24 Å)", "Ag1, Ag2, Ag3 and Ag4": "4 Sn at 2.79 to 2.81 Å and 4 Sc at 2.80 to 2.82 Å", "Au1, Au2, Au3 and Au4": "4 Sn at 2.80 to 2.82 Å and 4 Sc at 2.79 to 2.80 Å", "Sn1, Sn4 and Sn6": "2 Ag at 2.79 Å, 2 Au at 2.81 to 2.82 Å and 6 Sc at 3.23 to 3.25 Å", "Sn2, Sn7 and Sn8": "3 Ag at 2.80 to 2.81 Å, 1 Au at 2.82 Å and 6 Sc at 3.22 to 3.26 Å", "Sn3": "1 Ag at 2.79 Å, 3 Au (1 at 2.80 and 2 at 2.81 Å) and 6 Sc (2 at 3.23, 3 at 3.24 and 1 at 3.25 Å)", "Sn5": "4 Au at 2.80 Å and 6 Sc (1 at 3.22 and 5 at 3.23 Å)"}, "lowest_mixture_of_other_formulas": [{"formula": "ScAuSn", "space_group": "F-43m", "share_of_atoms": 0.5, "formation_energy_eV_per_atom": -0.852, "structure_is_from": "the Materials Project"}, {"formula": "ScAgSn", "space_group": "P6_3mc", "share_of_atoms": 0.5, "formation_energy_eV_per_atom": -0.499, "structure_is_by_analogy": true}], "energy_above_that_mixture_meV_per_atom": 13}, "notes_on_the_results": {"notes": ["The states at the Fermi level are averaged over about 0.1 eV. Its bands overlap so little that this average may be what gives it most of them, so they and the Sommerfeld coefficient are only rough.", "The ScAgSn in the mixture lies 9 meV per atom below a measured form, which is in space group Ima2 (COD 4307155).", "No lower state came from starting with parallel spins.", "It has no gap, as the valence and conduction bands overlap, by at least 0.05 eV.", "With spin–orbit coupling it has no gap, as the valence and conduction bands overlap by at least 0.14 eV. Without it there is none, as they overlap by at least 0.05 eV. The two overlaps come from different k-points, so a change in them needn't all be the coupling's.", "Its bands, in r²SCAN, touch or overlap only slightly, and that functional can close a real gap."]}, "run_times": {"relaxation_and_ground_state": ["The learned potential PET-MAD, first guess at the structure, which DFT may not use (24 atoms): 14 s on 4 vCPUs (AMD EPYC).", "Our DFT code, r²SCAN single point (24 atoms, 18 k-points, spin-polarised): 81 s on 4 vCPUs (Intel Xeon).", "Our DFT code, r²SCAN single point, 4 runs (24 atoms): from 32 s (70 k-points, light settings) to 66 s (180 k-points) on 16 vCPUs (Intel Xeon), summing to 3.1 min.", "Our DFT code, r²SCAN relaxation (24 atoms, 64 k-points, 4 steps): 56 s on 16 vCPUs (Intel Xeon).", "Our DFT code, r²SCAN single point with band energies, 2 runs (24 atoms, 80 k-points): 73 s (bands at 21 k-points) and 2.9 min (bands at 150 k-points) on 16 vCPUs (Intel Xeon).", "Our DFT code, r²SCAN single point with density of states (24 atoms, 40 k-points, 320-point k-mesh for the density of states): 2.1 min on 16 vCPUs (Intel Xeon).", "Our DFT code, r²SCAN+SOC single point with density of states (24 atoms, 40 k-points, 320-point k-mesh for the density of states): 4.5 min on 16 vCPUs (Intel Xeon).", "Our DFT code, r²SCAN+SOC single point with band energies (24 atoms, 40 k-points, bands at 13 k-points): 2.2 min on 16 vCPUs (Intel Xeon).", "Together these used 4.6 vCPU-hours."]}}